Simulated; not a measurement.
{"formula": "MgHfRhIn", "space_group": "P4mm", "property": "optical response and colour of a metal", "method": {"name": "r²SCAN", "program": "dft", "known_error": "In our tests on 21 metals, its reflectance near 633 nm missed the measured one by 4 percentage points in the median, but by 19 to 28 in copper, TiN and AuAl₂, and in an earlier test by 38 in VN."}, "notes": ["The spectrum is that of independent particles, without local fields or spin–orbit coupling. The free electrons' damping isn't calculated, but taken as 0.1 eV. The transitions between bands are smeared by 0.1 eV, and their lifetimes, which would smooth peaks and dips, are left out.", "A reflectance is a flat surface's at normal incidence, and the colour is that of its mirror reflection in daylight. They and ε are means over polarisations. The film is free-standing and has that mean ε, and the sunlight is AM1.5G. The sphere is far smaller than the wavelength, and a value for a range is a mean over photon energy.", "These are the figures of the magnetic order that is given, and can change much with that order. The plasma energy and colour can be far off if the moments are false.", "The lowest plasmon is taken as the first energy at which ε₁ rises through zero with an ε₂ under 2, or under 5 if that zero is sharp. The strongest peak of energy loss can lie far higher. Over 8 eV ε₁ often grazes zero, so the plasmon can be many eV wide, and another zero could have counted. Its energy hasn't been tested against measurement."], "caution": "The crystal's structure or ground state is in some doubt; see the notes after the results.", "structure": {"cell": {"a": 3.168, "c": 7.517}, "sites": [["Mg", "1a", 0, 0, 0], ["Hf", "1a", 0, 0, 0.4238], ["Rh", "1b", 0.5, 0.5, 0.2152], ["In", "1b", 0.5, 0.5, 0.7149]], "relaxed_in": "r²SCAN", "starting_structure": "a calculated one from the Alexandria database"}, "values": {"unscreened_plasma_energy_of_free_electrons_eV": 3.28, "polarisation_of_plasmon_and_onset": "none, as they are those of the mean ε", "lowest_plasmon_eV": 13.25, "interband_onset_eV": null, "reflectance_percent": {"450 nm": 51, "550 nm": 53, "633 nm": 59, "650 nm": 59}, "permittivity_at_633_nm": {"ε1": 0.67, "ε2": 30}, "interband_ε2": {"0.5 eV": 38, "0.75 eV": 42, "1 eV": 35, "1.25 eV": 28, "1.5 eV": 24, "2 eV": 28, "3 eV": 17, "5 eV": 9.2}, "colour_CIELAB": {"L*": 78, "a*": 4, "b*": 3, "C*": 5}, "sunlight_absorbed_by_an_opaque_piece_percent": 44, "daylight_through_a_10_nm_film_percent": 21, "width_of_hyperbolic_range_eV": 0.0, "absorption_of_a_small_sphere_in_water_um2_per_um3": {"400 to 700 nm": 12, "700 to 1350 nm": 4.0}, "mean_interband_ε2_from_800_to_2500_nm": 34}, "ground_state": {"method": "r²SCAN", "program": "dft", "energy_above_hull_meV_per_atom": 45, "magnetic_order": "ferromagnetic", "kind_of_order_is_decided_in_this_method": false}, "notes_on_the_results": {"notes": ["The mean ε₁ first rises through zero at 0.43 eV, but with an ε₂ of 46 that is too damped to count as a plasmon. The lowest zero that is sharp, or has little loss, is the plasmon at 13.25 eV.", "Up to 8 eV, the mean ε₂ of the transitions between bands has local peaks of 44 at 0.7 eV and 32 at 1.8 eV. It is already over 1 at 0.3 eV, the lowest energy that is looked at, so no onset is given. A clear window, in which it stays under 1 just above the plasmon, is looked for only where the plasmon lies under 5 eV.", "At 633 nm, by axis, ε is 0.43 + 36i across c and 1.2 + 19i along c. Depending on the polarisation, it reflects 63% across c and 52% along c, a contrast of 11 points.", "The absorption of a small sphere of it in water has no strong, clear peak between 0.5 and 5 eV, but rises to 57 μm² per μm³ by 5 eV. The sphere's plasmon needs ε₁ near −3.5 and a small ε₂.", "From 0.84 eV to 1.70 eV, ε₁ is negative for one polarisation and positive for another, and that is the widest of several such stretches. But to count as hyperbolic it has to be larger in size than ε₂ in both, and no such range is 0.05 eV wide. Within that stretch it comes nearest at 1.40 eV, where ε is 19 + 25i across c and −14 + 25i along c.", "The remaining notes are on the crystal's structure and ground state.", "The magnetic order is undecided, since the lowest states are too close to rank with confidence. DFT often gives a metal weak moments that the real one lacks, so this one's may not be real."]}, "run_times": {"this_property": ["r²SCAN single point with independent-particle optics (4 atoms, 2,700 k-points, 1,350-point k-mesh for the optics, 68 bands, k·p interpolation between the k-points, spin-polarised): 2.2 min on 4 vCPUs (AMD EPYC)."]}}